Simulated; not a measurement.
{"formula": "Rb3Pa2UN6", "space_group": "C2/m", "property": "magnetic ground state among collinear orders", "method": {"name": "r²SCAN", "program": "dft", "known_error": "On compounds of Ce, Yb and the actinides in our tests, it told rightly whether a magnet has a net moment or is an antiferromagnet in 29 of 41, and gave moments to 30 of 43 that have no magnetic order. Its competing phases and elements may have used any of our builds. Put on one zero, their energies agreed within 0.13 meV per atom in nine of ten, but about one magnetic run in fifty ended in another state."}, "notes": ["The moments are spins alone, and a site's is that within a sphere whose radius is about 0.4 of its atom's shortest bond.", "The values with spin–orbit coupling rest on a further run, with no atom moved and the spins started along c. All the others leave it out. A small change in an actinide's spin doesn't show that the coupling matters little.", "Few compounds of Pa have been made, so a missing competing phase is likelier than usual.", "A partly filled 5f shell has several states in r²SCAN, and a calculation can end in one that is up to 0.1 eV per atom above the lowest, with another gap and another ranking of the magnetic orders. In our tests against measurement, r²SCAN bound U₂N₃ too strongly, by 0.12 to 0.15 eV per atom, though it had UN's formation energy right.", "The moments on uranium are the spins alone, without the orbital moment, which opposes the spin and is usually as large or larger. The real moments on uranium, and their order, may be quite different, or they may vanish.", "r²SCAN puts the filled 5f levels of uranium too high and the empty ones too low, so the real gap may be much wider than r²SCAN's.", "With spin–orbit coupling a gap in r²SCAN is usually too narrow, so it needn't be nearer the real one than the gap without."], "caution": "Some of these results are doubtful; see the notes after them.", "structure": {"cell": {"a": 6.22, "b": 10.773, "c": 7.015, "beta": 107.19}, "sites": [["Rb", "2a", 0, 0, 0], ["Rb", "4g", 0, 0.3342, 0], ["Pa", "4h", 0, 0.1667, 0.5], ["U", "2d", 0, 0.5, 0.5], ["N", "4i", 0.2205, 0, 0.6523], ["N", "8j", 0.2158, 0.3349, 0.6523]], "relaxed_in": "r²SCAN", "starting_structure": "a calculated one from the Alexandria database"}, "values": {"magnetic_order": "ferromagnetic", "kind_of_order_is_decided_in_this_method": false, "net_moment_μB_per_formula_unit": 1.0, "magnetisation_T": 0.052, "site_moments_μB": {"U": 0.93}, "with_spin_orbit": {"sizes_of_spin_moments_μB": {"U": 0.83}, "net_spin_moment_μB_per_formula_unit": 0.92}, "without_it_on_the_same_k_points": {"sizes_of_spin_moments_μB": {"U": 0.93}, "net_spin_moment_μB_per_formula_unit": 1.0}, "list_of_orders": [{"order": "spins opposed in none of the U–U pairs at 6.22 Å and all at 7.02 Å", "energy_meV_per_magnetic_atom": -0.3}, {"order": "parallel spins", "energy_meV_per_magnetic_atom": 0}, {"order": "spins opposed in 2/3 of the U–U pairs at 6.22 Å and all at 7.02 Å", "energy_meV_per_magnetic_atom": 0.4}, {"order": "spins opposed in 2/3 of the U–U pairs at 6.22 Å and none at 7.02 Å", "energy_meV_per_magnetic_atom": 0.5}]}, "ground_state": {"method": "r²SCAN", "program": "dft", "energy_above_hull_meV_per_atom": 3}, "notes_on_the_results": {"notes": ["By their coarse meshes of k-points, the list's energies can be several meV off.", "The lowest orders that were compared lie within 1 meV per magnetic atom of each other, so in this method the crystal would order only below about 10 K, if at all, unless other pairs of spins couple more strongly.", "The magnetic order is undecided, since the lowest states are too close to rank with confidence. One of them has opposed spins and no net moment, and the values are for another.", "No state is clearly lower than this one, of those found from seven collinear starts. The list's distances and energies, per U, are from rougher runs with fewer k-points, on the structure relaxed from parallel spins. With the full k-points, and relaxed only where that promised a gain, the best other state lies 0.3 meV per U lower. That is so slight that parallel spins are shown by convention. The gap depends on the order: in r²SCAN and on the same k-points, another state, with opposed spins and no net moment, has a gap that is 0.13 eV wider. The list leaves out the state without moments, which lies at +487."]}}